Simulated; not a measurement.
{"formula": "TlGaS2", "space_group": "C2/c", "property": "band gap", "method": {"name": "HSE06, without phonons or spin–orbit coupling, but for the values that name the coupling", "program": "dft", "known_error": "In our tests on 56 compounds of Tl, Pb or Bi, HSE06 without spin–orbit coupling missed the measured gap by 0.5 eV on average, and was usually too wide."}, "notes": ["HSE06's band edges were sought on its k-mesh, at points where the ground state's bands lie at or near their edges, and where its own levels pointed to a narrower gap. So a place that symmetry doesn't fix is usually taken from those bands, and is only rough.", "The change that spin–orbit coupling makes to the gap is from HSE06 made self-consistent with it.", "HSE06's band edges weren't searched for again with the coupling, so its gap with that may really be narrower.", "In our tests on 16 gaps under 4 eV, HSE06 with the coupling was 0.2 eV narrower than measured on average, and it can be 1 eV narrower in an ionic crystal.", "Coordinates of k are in the reciprocal axes of the conventional cell."], "caution": "The crystal's structure or ground state is in some doubt; see the notes after the results.", "values": {"band_gap_eV": 2.29, "gap_type": "indirect", "valence_top_at": "Γ", "conduction_bottom_at": "near k = (0, 0.25, 0)", "least_direct_gap_eV": 2.38, "least_direct_gap_at": "near k = (0, 0.13, 0)", "band_gap_with_spin_orbit_eV": 2.05, "least_direct_gap_with_spin_orbit_eV": 2.12}, "measured": ["Measured: band gap 2.46 eV (monoclinic layered, 300 K).", "Measured: band gap 2.55 eV (monoclinic layered, 10 K).", "Measured: band gap 2.45 eV (direct).", "Measured: smallest direct gap 2.62 eV (monoclinic, single crystal, low temperature, exciton peak plus estimated exciton binding energy, exciton absorption)."], "structure": {"cell": {"a": 10.28, "b": 10.277, "c": 15.132, "beta": 99.93}, "sites": [["Tl", "8f", 0.0369, 0.1885, 0.3901], ["Tl", "8f", 0.2157, 0.439, 0.1146], ["Ga", "8f", 0.102, 0.1883, 0.6631], ["Ga", "8f", 0.1456, 0.4357, 0.838], ["S", "4e", 0, 0.4313, 0.25], ["S", "4e", 0, 0.9453, 0.25], ["S", "8f", 0.0443, 0.3123, 0.9306], ["S", "8f", 0.2057, 0.0633, 0.5722], ["S", "8f", 0.2427, 0.1885, 0.2487]], "relaxed_in": "r²SCAN+rVV10", "starting_structure": "a calculated one from the Materials Project"}, "ground_state": {"method": "r²SCAN+rVV10", "program": "dft", "energy_above_hull_meV_per_atom": 0, "band_gap_eV": 1.91, "band_gap_with_spin_orbit_eV": 1.66, "magnetic_order": "none"}, "notes_on_the_results": {"notes": ["At their nearest, the two edges' k-points lie 0.15 Å⁻¹ apart.", "The remaining notes are on the crystal's structure and ground state.", "Learned potentials relaxed some other structures of this formula and put them higher, and DFT didn't calculate them, so one may still be lower.", "The ground state's band edges weren't searched for again with spin–orbit coupling, so its gap with that may be too wide."]}, "run_times": {"this_property": ["HSE06 single point with band energies (32 atoms, 16 k-points, bands at 5 k-points): 44 s on 32 vCPUs (AMD EPYC).", "HSE06 single point with band energies (32 atoms, 9 k-points, bands at 2 k-points): 37 s on 16 vCPUs (AMD EPYC).", "HSE06+SOC single point with band energies (32 atoms, 9 k-points, bands at 2 k-points): 3.0 min on 32 vCPUs (AMD EPYC).", "Together these used 2.1 vCPU-hours."]}}